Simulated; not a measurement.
{"formula": "Pt12AgIn3", "space_group": "P4/mmm", "property": "electric field gradients and quadrupole couplings", "method": {"name": "r²SCAN", "program": "our DFT code", "known_error": "In our tests on 74 crystals, 83 quadrupole couplings of various elements lay typically 10% from the measured ones, and within 25% four times in five, though small ones can be far off."}, "notes": ["The gradients are for atoms at rest. Vzz is the tensor's principal value of largest size. A coupling is the size of eQVzz/h, for the isotope's tabulated quadrupole moment Q (Stone, IAEA, INDC(NDS)-0833, 2021). A site's number counts its element's sites in the structure's order. The gradients are calculated with harder PAW data than usual, which can change the gradients at elements other than Pt by about a tenth.", "Spin–orbit coupling is left out, which can move the gradients at and beside Pt and In. In our tests it moved some heavy elements' by next to nothing, and Bi's in Bi₂Se₃ by over half."], "caution": "Some of these results are doubtful; see the notes after them.", "structure": {"cell": {"a": 4.013, "c": 15.941}, "sites": [["Pt", "1a", 0, 0, 0], ["Pt", "1b", 0, 0, 0.5], ["Pt", "2g", 0, 0, 0.2487], ["Pt", "4i", 0, 0.5, 0.1238], ["Pt", "4i", 0, 0.5, 0.374], ["Ag", "1c", 0.5, 0.5, 0], ["In", "1d", 0.5, 0.5, 0.5], ["In", "2h", 0.5, 0.5, 0.248]], "relaxed_in": "r²SCAN", "starting_structure": "a calculated one from the Alexandria database"}, "values": {"sites": {"Ag": {"Vzz_1e21_V_per_m2": null}, "In1": {"Vzz_1e21_V_per_m2": null}, "In2": {"Vzz_1e21_V_per_m2": -0.74, "asymmetry": 0.0, "isotope": "115In", "quadrupole_coupling_size_MHz": 13.7, "highest_NQR_line_MHz": 2.29}}}, "ground_state": {"method": "r²SCAN", "program": "our DFT code", "energy_above_hull_meV_per_atom": 22, "magnetic_order": "none"}, "notes_on_the_results": {"notes": ["In 10²¹ V/m², Vzz comes out as +0.37 (asymmetry 0.00) at Ag and −0.01 (asymmetry 0.00) at In1. That isn't given as a value, since it changes much with the k-points.", "At Pt1, a coarser mesh of k-points changes the gradient by 15%.", "By Löwdin's projections, Pt2's d orbitals hold 9.02 electrons, and dxy + dx²−y² − (dxz + dyz)/2 − dz² is +0.06, with z along the axis of Vzz; Pt3's d orbitals hold 9.02 electrons, and dxy + dx²−y² − (dxz + dyz)/2 − dz² is +0.06, with z along the axis of Vzz; Pt5's d orbitals hold 9.02 electrons, and dxy + dx²−y² − (dxz + dyz)/2 − dz² is +0.06, with z along the axis of Vzz. These counts move charge from anions to cations, so they compare only between sites with like neighbours, and to about 0.03 electron. A positive imbalance makes Vzz more positive, but uneven p orbitals, which aren't counted, often outweigh it.", "The gradient at Pt1, Pt2, Pt3, Pt4 and Pt5 is what is left of large parts that cancel. In our repeats of gradients over 0.3 × 10²¹ V/m² that passed our other checks, our DFT code's and VASP's sizes differed by over a quarter at 3 of 36 sites of Pd and 12 of 55 of Pt.", "At In2, a coarser mesh of k-points may change the gradient by up to a quarter, or by 0.04 × 10²¹ V/m² where it is small."]}, "run_times": {"this_property": ["Our DFT code, r²SCAN single point with electric field gradients (16 atoms, 726 k-points, 800 eV cutoff): 43 s on 16 vCPUs (AMD EPYC).", "Our DFT code, r²SCAN single point with electric field gradients (16 atoms, 324 k-points, 800 eV cutoff): 1.8 min on 4 vCPUs (AMD EPYC).", "Our DFT code, r²SCAN single point (16 atoms, 864 k-points): 28 s on 16 vCPUs (AMD EPYC).", "Together these used 26 vCPU-minutes."]}}